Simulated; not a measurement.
{"formula": "EuAuIn2", "space_group": "Cmcm", "property": "Mössbauer parameters", "of": {"nucleus": "151Eu"}, "method": {"name": "r²SCAN", "program": "dft", "known_error": "In our tests its isomer shifts missed 26 measured ones by 1.3 mm/s on average, of a range of 14."}, "notes": ["The parameters are for atoms at rest. Velocities are for the γ ray of 21.54 keV. The coupling is eQVzz, for the ground level's tabulated quadrupole moment Q of +903 mb (Stone, IAEA, INDC(NDS)-0833, 2021).", "The isomer shift is against EuF₃, from the density at the nucleus by a straight line that is fitted to the measured shifts of 26 sites. It spreads the shifts of Eu(II) about half as widely again as they are measured. For Eu(III) it has held only in oxides and a fluoride. Beside Cl and Br, r²SCAN left that ion partly divalent, and its shift 4 mm/s too low. We haven't compared this nucleus's calculated couplings with measured ones.", "Spin–orbit coupling is left out, which can move the gradients at and beside Eu, Au and In. In our tests it moved some heavy elements' by next to nothing, and Bi's in Bi₂Se₃ by over half.", "The gradients are those of the magnetic state, whose order, uneven filling of the orbitals or slight distortion can give a site a gradient or an asymmetry that the structure's symmetry forbids.", "In a metal, Eu that is really trivalent or of intermediate valence can come out too nearly divalent, with a shift that is several mm/s too low.", "The remaining notes are on the crystal's structure and ground state.", "r²SCAN puts Eu's filled 4f levels too high, which narrows the gap of a compound of divalent Eu or closes it, and its volume can be 5% too small.", "r²SCAN can choose the wrong magnetic order in a metal."], "caution": "The crystal's structure or ground state is in some doubt; see the notes after the results.", "values": {"sites": {"Eu": {"isomer_shift_mm_per_s": -9.7, "quadrupole_coupling_mm_per_s": 11.58, "Vzz_1e21_V_per_m2": 9.21, "asymmetry": 0.58, "Vzz_axis": "along c"}}}, "structure": {"cell": {"a": 4.683, "b": 11.093, "c": 7.542}, "sites": [["Eu", "4c", 0, 0.077, 0.25], ["Au", "4c", 0, 0.7903, 0.25], ["In", "8f", 0, 0.3647, 0.0516]], "relaxed_in": "r²SCAN", "starting_structure": "a measured one from the Crystallography Open Database"}, "ground_state": {"method": "r²SCAN", "program": "dft", "energy_above_hull_meV_per_atom": 0, "magnetic_order": "ferromagnetic", "kind_of_order_is_decided_in_this_method": false}, "notes_on_the_results": {"notes": ["No hyperfine field is given, since in our tests at Eu and Gd its contact part was 3 to 8 times the whole measured field.", "The remaining notes are on the crystal's structure and ground state.", "The magnetic order is undecided, since the lowest states are too close to rank with confidence.", "Spin–orbit coupling takes the ground state's density of states at the Fermi level from 0.47 to 0.79 per eV per atom. So large a change may come from a sharp peak, and is then unreliable."]}, "run_times": {"this_property": ["r²SCAN single point with electric field gradients, 2 runs (8 atoms, spin-polarised): 57 s (960 k-points) and 2.5 min (2,160 k-points) on 16 vCPUs (AMD EPYC)."]}}